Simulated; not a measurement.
{"formula": "Co4RhIr", "space_group": "Immm", "property": "Mössbauer parameters", "of": {"nucleus": "193Ir"}, "method": {"name": "r²SCAN", "program": "dft", "known_error": "These runs use the DFT code's usual PAW data, as the ground state did."}, "notes": ["The hyperfine field rests on the calculated magnetic order, leaves out its orbital and dipolar parts, which can be as large, and isn't given as a value. It has hardly been tested at this nucleus, and may be several times off.", "Spin–orbit coupling is left out, which can move the gradients at and beside Ir. In our tests it moved some heavy elements' by next to nothing, and Bi's in Bi₂Se₃ by over half.", "The gradients are those of the magnetic state, whose order, uneven filling of the orbitals or slight distortion can give a site a gradient or an asymmetry that the structure's symmetry forbids.", "The remaining notes are on the crystal's structure and ground state.", "r²SCAN puts the magnetic metals Cr, Fe and Co too low in energy beside many of their compounds, so one that has been made can seem unstable, most of all where that element is among its competing phases.", "The magnetic orders were compared without spin–orbit coupling, which is strong on Rh and Ir, and can change which is lowest.", "r²SCAN can give a metal moments that are too large, or that the real one lacks, and can choose the wrong order."], "values": {"sites": {"Ir": {"isomer_shift_mm_per_s": 0.56, "quadrupole_splitting_mm_per_s": -0.65, "Vzz_1e21_V_per_m2": -4.21, "asymmetry": 0.09, "Vzz_axis": "along b (towards a neighbouring Rh)", "contact_hyperfine_field_T": null}}}, "structure": {"cell": {"a": 4.045, "b": 5.149, "c": 7.002}, "sites": [["Co", "8l", 0, 0.2493, 0.3333], ["Rh", "2a", 0, 0, 0], ["Ir", "2d", 0.5, 0, 0.5]], "relaxed_in": "r²SCAN", "starting_structure": "a calculated one from the Alexandria database"}, "ground_state": {"method": "r²SCAN", "program": "dft", "energy_above_hull_meV_per_atom": 40, "magnetic_order": "ferromagnetic"}, "notes_on_the_results": {"notes": ["The parameters are for atoms at rest. Velocities are for the γ ray of 73 keV. The splitting has the sign of eQVzz, for the ground level's tabulated quadrupole moment Q of +751 mb (Stone, IAEA, INDC(NDS)-0833, 2021).", "At Ir the calculation gives a contact hyperfine field of −59.9 T, counted as positive along the crystal's net spin moment.", "By Löwdin's projections in the DFT code, Ir's d orbitals hold 8.13 electrons, and dxy + dx²−y² − (dxz + dyz)/2 − dz² is +0.08, with z along the axis of Vzz. These counts move charge from anions to cations, so they compare only between sites with like neighbours, and to about 0.03 electron. A positive imbalance makes Vzz more positive, but uneven p orbitals, which aren't counted, often outweigh it.", "The isomer shift is against Ir metal, from the density at the nucleus by a straight line that is fitted to the measured shifts of 7 sites. So few sites make the known error itself unsure, and five of them are complex ions, which we calculated in salts of our own choice."]}, "run_times": {"this_property": ["r²SCAN single point with electric field gradients (6 atoms, 5,120 k-points, spin-polarised): 86 s on 16 vCPUs (Intel Xeon).", "r²SCAN single point with electric field gradients on a coarser k-mesh as a check (6 atoms, 3,072 k-points, spin-polarised): 75 s on 16 vCPUs (Intel Xeon).", "r²SCAN single point (6 atoms, 1,152 k-points, spin-polarised): 88 s on 4 vCPUs (Intel Xeon).", "Together these used 49 vCPU-minutes."]}}